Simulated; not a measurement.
{"formula": "C4H3CuI2N2", "space_group": "P2_1/c", "property": "refractive index and optical absorption", "method": {"name": "r²SCAN+rVV10 by independent particles, moved to HSE06's gap, without excitons, local fields, phonons or spin–orbit coupling", "program": "dft", "known_error": "In our tests on 54 crystals with direct gaps over 1.2 eV, it missed the refractive index measured below the gap by 3% on average, while Abbe numbers were about a quarter too high, and absorption near the edge was often only half the measured."}, "notes": ["Local fields would lower the index and the absorption most for light polarised perpendicular to its layers. In our tests on four layered semiconductors, that index less the one within the layers was 0.2 to 0.6 too high, so a large birefringence may be half the real one, and a small one many times too small or of the wrong sign. If p, d or f levels of I form a band edge, spin–orbit coupling mixes them, which can brighten a weak or forbidden transition, though not one that parity forbids, and can shrink the spread between polarisations.", "The onsets share the error of HSE06's gap. In our tests on 80 compounds of Cu or Ag, HSE06 missed the measured gap by 0.35 eV on average, and was usually too narrow.", "Coordinates of k are in the reciprocal axes of the conventional cell.", "The remaining notes are on the crystal's structure and ground state.", "r²SCAN binds monovalent Cu in halides too weakly against divalent Cu and the metal, by 0.3 to 0.5 eV for each Cu atom in our tests against measurement. So it makes the real CuCl, CuBr and CuI unstable, and halides with less Cu too stable.", "r²SCAN+rVV10 puts Cu's and Ag's filled d levels too high, so such a compound's gap is typically 0.6 to 1.1 eV too narrow, and can close."], "caution": "Some of these results are doubtful; see the notes after them.", "structure": {"cell": {"a": 4.171, "b": 13.931, "c": 12.872, "beta": 93.82}, "sites": [["Cu", "4e", 0.0021, 0.1789, 0.1753], ["C", "4e", 0.1093, 0.6939, 0.6503], ["C", "4e", 0.1266, 0.6696, 0.547], ["C", "4e", 0.1131, 0.189, 0.5014], ["C", "4e", 0.134, 0.1647, 0.3976], ["N", "4e", 0.0157, 0.7279, 0.4689], ["N", "4e", 0.0224, 0.223, 0.3204], ["H", "4e", 0.2002, 0.6454, 0.711], ["H", "4e", 0.2304, 0.6019, 0.5251], ["H", "4e", 0.2406, 0.0974, 0.3753], ["I", "4e", 0.2793, 0.0922, 0.6182], ["I", "4e", 0.4991, 0.5575, 0.3287]], "relaxed_in": "r²SCAN+rVV10", "starting_structure": "a measured one from the Crystallography Open Database"}, "values": {"refractive_index_at_long_wavelengths": 2.16, "electronic_permittivity": 4.68, "refractive_index_at_589_nm": 2.82, "refractive_index_at_589_nm_by_polarisation": {"at 16° from a": 2.04, "along b": 2.67, "at 20° from c": 3.55}, "birefringence_at_long_wavelengths": 0.521, "birefringence_at_589_nm": 1.507, "abbe_number": null, "onset_of_direct_absorption_at_1_per_μm_eV": 2.07, "onset_above_band_gap_eV": 0.18, "onset_of_direct_absorption_at_10_per_μm_eV": 2.16, "direct_absorption_at_589_nm_per_μm": 2.7, "efficiency_of_an_ideal_solar_cell_0.5_μm_thick_by_direct_absorption_percent": 19.1}, "ground_state": {"method": "r²SCAN+rVV10", "program": "dft", "energy_above_hull_meV_per_atom": 284, "magnetic_order": "none"}, "notes_on_the_results": {"notes": ["Every transition is moved up by 0.93 eV, which makes the least direct gap 2.05 eV, as in HSE06. The band gap in HSE06 is 1.88 eV, and without phonons nothing is absorbed between the two.", "The transition across r²SCAN+rVV10's least direct gap, at a point near k = (0.16, 0, 0.02), is weak: its Kane energy 2|p|²/m is 0.04 eV, as a mean over polarisations. No transition at that point up to 3.0 eV higher has a mean Kane energy of 1 eV.", "Some polarisation reaches 1 per μm at 2.05 eV, and at 2.20 eV all of them do, a spread of 0.15 eV. The first polarisation lies at 34° from c and the last at 22° from a, 81° apart.", "Up to 9 eV, the mean ε₂, smoothed by 0.1 eV, has 5 peaks, of which the lowest in energy and the most prominent are 2.9 at 2.3 eV, 3.6 at 4.3 eV, 4.4 at 5.9 eV and 3.8 at 7.5 eV.", "Light of 589 nm lies above the direct gap, so the index there is the real part of a complex one, which we haven't tested and which can change fast with the wavelength. The mean index doesn't rise from 656 nm to 486, where it is 2.44 and 2.23, so it has no Abbe number.", "Sunlight (AM1.5G) offers 17.3 mA/cm² above the band gap of 1.88 eV, of which a film 500 nm thick on a mirror, with no reflection at its front, absorbs 13.1 by direct transitions. With only the radiative loss of a perfect absorber with that gap, a film's efficiency would be 19.1%.", "Spin–orbit coupling, which is left out, narrows the least direct gap by 0.12 eV, and may move the onsets by as much."]}, "run_times": {"this_property": ["HSE06 single point with band energies (48 atoms, 12 k-points, bands at 6 k-points): 52 s on 32 vCPUs (AMD EPYC).", "r²SCAN+rVV10 single point with independent-particle optics (48 atoms, 28 k-points, 318 bands, k·p interpolation between the k-points): 71 s on 16 vCPUs (AMD EPYC).", "r²SCAN+rVV10 single point with independent-particle optics (48 atoms, 28 k-points, 1 k-point for the optics, 63 empty bands): 48 s on 16 vCPUs (AMD EPYC).", "Together these used 59 vCPU-minutes."]}}